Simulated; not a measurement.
{"formula": "C6H3FeN2O5", "space_group": "C2/c", "property": "orbital make-up of the electronic states", "method": {"name": "r²SCAN+rVV10, with Löwdin's projections of the states", "program": "our DFT code", "known_error": "In our tests on 61 crystals, our DFT code and VASP agreed within 0.05 eV on a centre and 1 point on a share nine times in ten, but another choice of orbitals often changes a share by 10 to 60% of itself, and typically moves a centre by 0.1 eV, or by 0.3 for an early metal's d and 0.7 for a metal's p."}, "notes": ["Our DFT code projects the states on free atoms' orbitals, made orthogonal by Löwdin's method, and our own script averages over energy, so counts and shares are approximate.", "A shell's centre is the mean energy of the middle 80% of its filled states, over all its element's atoms, and its marks are the means around their 10% and 90% points. Its count includes its share of the bonds, so a formally empty shell has one too.", "Energies are from the valence-band top, and states are counted down to −12 eV. A shell may have gaps between its marks, so its centre is a mean and needn't be a level. Weight in a distant band can pull a mark far out, and the centre too.", "The shares of the highest filled and the lowest empty state are means over any states that are degenerate with them. Those within 0.3 eV can differ, since a flatter band nearby can outweigh that state.", "The rest of the states lies in shells that aren't named, such as most elements' outer s, or in no orbital, as between the atoms. Most metals' empty p shells aren't projected on, so their neighbours' counts and shares take in part of that weight.", "The remaining notes are on the crystal's structure and ground state.", "Without a U, the gap in r²SCAN+rVV10 of a compound with moments on an open d shell can be several times too narrow.", "r²SCAN+rVV10 can choose the wrong magnetic order, or give one to a crystal that really has none."], "caution": "Some of these results are doubtful; see the notes after them.", "values": {"filled_shells": {"Fe 3d": {"electrons_per_atom": 5.7, "centre_eV": -4.91, "lower_mark_eV": -7.9, "upper_mark_eV": -1.9}, "C 2p": {"electrons_per_atom": 2.1, "centre_eV": -6.51, "lower_mark_eV": -10.1, "upper_mark_eV": -2.1}, "O 2p": {"electrons_per_atom": 4.7, "centre_eV": -4.55, "lower_mark_eV": -9.0, "upper_mark_eV": -1.4}, "N 2p": {"electrons_per_atom": 3.5, "centre_eV": -6.2, "lower_mark_eV": -11.0, "upper_mark_eV": -2.8}, "H 1s": {"electrons_per_atom": 0.6, "centre_eV": -6.45, "lower_mark_eV": -11.2, "upper_mark_eV": -1.2}}, "shares_within_0.3_eV_of_the_valence_band_top_percent": {"O 2p": 55, "Fe 3d": 24, "H 1s": 7, "N 2p": 5, "C 2p": 4, "the rest": 5}, "shares_within_0.3_eV_of_the_conduction_band_bottom_percent": {"Fe 3d": 83, "O 2p": 11, "C 2p": 4, "N 2p": 1, "the rest": 1}, "shares_of_the_highest_filled_state_percent": {"O 2p": 56, "Fe 3d": 23, "H 1s": 7, "C 2p": 5, "N 2p": 5, "the rest": 5}, "shares_of_the_lowest_empty_state_percent": {"Fe 3d": 84, "O 2p": 8, "C 2p": 6, "N 2p": 1, "the rest": 1}}, "structure": {"cell": {"a": 7.868, "b": 9.233, "c": 18.781, "beta": 91.4}, "sites": [["Fe", "4c", 0.25, 0.25, 0], ["Fe", "4e", 0, 0.0241, 0.25], ["C", "8f", 0.0163, 0.2464, 0.8769], ["C", "8f", 0.0266, 0.4786, 0.8966], ["C", "8f", 0.0543, 0.0935, 0.8964], ["C", "8f", 0.0622, 0.3743, 0.4282], ["C", "8f", 0.0933, 0.3112, 0.6726], ["C", "8f", 0.2085, 0.252, 0.7275], ["O", "8f", 0.0185, 0.0092, 0.3537], ["O", "8f", 0.0833, 0.2926, 0.0685], ["O", "8f", 0.1228, 0.0728, 0.9562], ["O", "8f", 0.1803, 0.1684, 0.2436], ["O", "8f", 0.1942, 0.1211, 0.7464], ["N", "8f", 0.0889, 0.3517, 0.9187], ["N", "8f", 0.0836, 0.4571, 0.6584], ["H", "8f", 0.1271, 0.3931, 0.48], ["H", "8f", 0.1563, 0.3198, 0.3948], ["H", "8f", 0.1515, 0.5358, 0.685]], "relaxed_in": "r²SCAN+rVV10", "starting_structure": "a measured one from the Crystallography Open Database"}, "ground_state": {"method": "r²SCAN+rVV10", "program": "our DFT code", "energy_above_hull_meV_per_atom": 195, "magnetic_order": "antiferromagnetic"}, "notes_on_the_results": {"notes": ["What a shell has below the lowest energy that is counted, as in the 2s bands of N, O and F, is left out, so its count can be short. That limit may run through a band here, so the marks and centres of C 2p, N 2p and H 1s may depend on it.", "The remaining notes are on the crystal's structure and ground state.", "Its volume ends 7% smaller and its cell's a ends 7% shorter than in the measured structure from which it began.", "An atom of Fe has a shortest bond of 1.90 Å, against 2.07 in the starting structure."]}, "run_times": {"this_property": ["Our DFT code, r²SCAN+rVV10 single point with density of states (136 atoms, 48 k-points, 126-point k-mesh for the density of states, spin-polarised): 20 min on 16 vCPUs (AMD EPYC)."]}}